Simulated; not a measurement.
{"formula": "SmIr2Ge2", "space_group": "P4/nmm", "property": "optical response and colour of a metal", "method": {"name": "r²SCAN", "program": "our DFT code", "known_error": "In our tests on 21 metals, its reflectance near 633 nm missed the measured one by 4 percentage points in the median, but by 19 to 28 in copper, TiN and AuAl₂, and in an earlier test by 38 in VN."}, "notes": ["The spectrum is that of independent particles, without local fields or spin–orbit coupling. The free electrons' damping isn't calculated, but taken as 0.1 eV. The transitions between bands are smeared by 0.1 eV, and their lifetimes, which would smooth peaks and dips, are left out.", "A reflectance is a flat surface's at normal incidence, and the colour is that of its mirror reflection in daylight. They and ε are means over polarisations. The film is free-standing and has that mean ε, and the sunlight is AM1.5G. The sphere is far smaller than the wavelength, and a value for a range is a mean over photon energy.", "The 4f electrons of Sm are held in the core, so every transition from or to them is missing.", "The lowest plasmon is taken as the first energy at which ε₁ rises through zero with an ε₂ under 2, or under 5 if that zero is sharp. The strongest peak of energy loss can lie far higher. Over 8 eV ε₁ often grazes zero, so the plasmon can be many eV wide, and another zero could have counted. Its energy hasn't been tested against measurement.", "The remaining notes are on the crystal's structure and ground state.", "Sm is calculated as trivalent, with its 4f electrons held in the core, so their moment and levels are left out. Its PAW file is pslibrary's, regenerated with an added f projector that was set by agreement with VASP.", "The ground state's values with spin–orbit coupling are our DFT code's without it, plus the changes that VASP finds in r²SCAN, since our DFT code can't add it with our PAW files that hold 4f electrons in the core."], "values": {"unscreened_plasma_energy_of_free_electrons_eV": 3.99, "least_unscreened_plasma_energy_over_polarisations_eV": 2.15, "polarisation_of_plasmon_and_onset": "across c", "lowest_plasmon_eV": 18.67, "interband_onset_eV": null, "reflectance_percent": {"450 nm": 43, "550 nm": 50, "633 nm": 52, "650 nm": 53}, "permittivity_at_633_nm": {"ε1": 0.05, "ε2": 16}, "interband_ε2": {"0.5 eV": 40, "0.75 eV": 29, "1 eV": 39, "1.25 eV": 27, "1.5 eV": 24, "2 eV": 16, "3 eV": 11, "5 eV": 8.6}, "colour_CIELAB": {"L*": 76, "a*": -2, "b*": 7, "C*": 7}, "sunlight_absorbed_by_an_opaque_piece_percent": 45, "daylight_through_a_10_nm_film_percent": 28, "width_of_hyperbolic_range_eV": 0.0, "absorption_of_a_small_sphere_in_water_um2_per_um3": {"400 to 700 nm": 18, "700 to 1350 nm": 5.6}, "mean_interband_ε2_from_800_to_2500_nm": 32}, "structure": {"origin_choice": 2, "cell": {"a": 4.233, "c": 10.055}, "sites": [["Sm", "2c", 0.25, 0.25, 0.2545], ["Ir", "2a", 0.75, 0.25, 0], ["Ir", "2c", 0.25, 0.25, 0.6277], ["Ge", "2b", 0.75, 0.25, 0.5], ["Ge", "2c", 0.25, 0.25, 0.8686]], "relaxed_in": "r²SCAN", "starting_structure": "a calculated one from the Materials Project"}, "ground_state": {"method": "r²SCAN", "program": "our DFT code", "energy_above_hull_meV_per_atom": 0, "magnetic_order_without_4f_moments": "none"}, "notes_on_the_results": {"notes": ["The free electrons' plasma energy is 3.99 eV (4.6 across c and 2.2 along c). The plasmon is given for light polarised across c, where the crystal conducts best. That polarisation's ε₁ first rises through zero at 1.34 eV, but with an ε₂ of 17 that is too damped to count as a plasmon. The lowest zero that is sharp, or has little loss, is the plasmon at 18.67 eV.", "Up to 8 eV, the mean ε₂ of the transitions between bands has local peaks of 41 at 1.0 eV and 11 at 4.2 eV. For light polarised across c, the ε₂ of the transitions between bands is already over 1 at 0.3 eV, the lowest energy that is looked at, so no onset is given. A clear window, in which it stays under 1 just above the plasmon, is looked for only where the plasmon lies under 5 eV.", "At 633 nm, by axis, ε is 2.9 + 17i across c and −5.6 + 14i along c. Depending on the polarisation, it reflects 49% across c and 57% along c, a contrast of 9 points by the unrounded values.", "Between 0.5 and 5 eV, a small sphere of it in water absorbs with its most prominent peak at 3.50 eV, where its cross-section for each volume is 34 μm² per μm³ and ε is 0.51 + 8.3i for the polarisation that absorbs most. By 5 eV that cross-section has risen further, to 45. The sphere's plasmon needs ε₁ near −3.5 and a small ε₂.", "From 1.34 eV to 2.27 eV, ε₁ is negative for one polarisation and positive for another, and that is the widest of several such stretches. But to count as hyperbolic it has to be larger in size than ε₂ in both, and no such range is 0.05 eV wide. Within that stretch it comes nearest at 1.56 eV, where ε is 3.8 + 20i across c and −8.2 + 33i along c."]}, "run_times": {"this_property": ["Our DFT code, r²SCAN single point with independent-particle optics (10 atoms, 300 k-points, 84 empty bands): 25 min on 4 vCPUs (AMD EPYC)."]}}